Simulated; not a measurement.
{"formula": "Zr2Ti5Co2Rh", "space_group": "P4/mbm", "property": "optical response and colour of a metal", "method": {"name": "r²SCAN", "program": "dft", "known_error": "In our tests on 21 metals, its reflectance near 633 nm missed the measured one by 4 percentage points in the median, but by 19 to 28 in copper, TiN and AuAl₂, and in an earlier test by 38 in VN."}, "notes": ["The spectrum is that of independent particles, without local fields or spin–orbit coupling. The free electrons' damping isn't calculated, but taken as 0.1 eV. The transitions between bands are smeared by 0.1 eV, and their lifetimes, which would smooth peaks and dips, are left out.", "A reflectance is a flat surface's at normal incidence, and the colour is that of its mirror reflection in daylight. They and ε are means over polarisations. The film is free-standing and has that mean ε, and the sunlight is AM1.5G. The sphere is far smaller than the wavelength, and a value for a range is a mean over photon energy. The dip is the lowest clear local minimum from 390 to 750 nm, and its place is only rough.", "The lowest plasmon is taken as the first energy at which ε₁ rises through zero with an ε₂ under 2, or under 5 if that zero is sharp. The strongest peak of energy loss can lie far higher. Over 8 eV ε₁ often grazes zero, so the plasmon can be many eV wide, and another zero could have counted. Its energy hasn't been tested against measurement.", "The remaining notes are on the crystal's structure and ground state.", "r²SCAN puts the magnetic metals Cr, Fe and Co too low in energy beside many of their compounds, so one that has been made can seem unstable, most of all where that element is among its competing phases."], "structure": {"cell": {"a": 10.326, "c": 3.069}, "sites": [["Zr", "4g", 0.1777, 0.6777, 0], ["Ti", "2c", 0, 0.5, 0.5], ["Ti", "8j", 0.0588, 0.2044, 0.5], ["Co", "4g", 0.3712, 0.8712, 0], ["Rh", "2a", 0, 0, 0]], "relaxed_in": "r²SCAN", "starting_structure": "a calculated one from the Alexandria database"}, "values": {"unscreened_plasma_energy_of_free_electrons_eV": 2.47, "least_unscreened_plasma_energy_over_polarisations_eV": 1.91, "polarisation_of_plasmon_and_onset": "along c", "lowest_plasmon_eV": 15.17, "interband_onset_eV": null, "reflectance_percent": {"450 nm": 54, "550 nm": 57, "633 nm": 57, "650 nm": 58}, "permittivity_at_633_nm": {"ε1": 0.22, "ε2": 25}, "dip_in_reflectance": {"wavelength_nm": 480, "reflectance_percent": 53}, "interband_ε2": {"0.5 eV": 86, "0.75 eV": 63, "1 eV": 48, "1.25 eV": 35, "1.5 eV": 33, "2 eV": 25, "3 eV": 21, "5 eV": 9.3}, "colour_CIELAB": {"L*": 80, "a*": 0, "b*": 2, "C*": 2}, "sunlight_absorbed_by_an_opaque_piece_percent": 39, "daylight_through_a_10_nm_film_percent": 18, "width_of_hyperbolic_range_eV": 0.0, "absorption_of_a_small_sphere_in_water_um2_per_um3": {"400 to 700 nm": 12, "700 to 1350 nm": 4.1}, "mean_interband_ε2_from_800_to_2500_nm": 50}, "ground_state": {"method": "r²SCAN", "program": "dft", "energy_above_hull_meV_per_atom": 57, "magnetic_order": "none"}, "notes_on_the_results": {"notes": ["The free electrons' plasma energy is 2.47 eV (1.9 across c and 3.3 along c). The plasmon is given for light polarised along c, where the crystal conducts best. That polarisation's ε₁ first rises through zero at 1.46 eV, but with an ε₂ of 30 that is too damped to count as a plasmon. The lowest zero that is sharp, or has little loss, is the plasmon at 15.17 eV.", "For light polarised along c, the ε₂ of the transitions between bands is already over 1 at 0.3 eV, the lowest energy that is looked at, so no onset is given. A clear window, in which it stays under 1 just above the plasmon, is looked for only where the plasmon lies under 5 eV.", "At 633 nm, by axis, ε is 0.39 + 25i across c and −0.11 + 25i along c.", "The absorption of a small sphere of it in water has no strong, clear peak between 0.5 and 5 eV, but rises to 54 μm² per μm³ by 5 eV. The sphere's plasmon needs ε₁ near −3.5 and a small ε₂.", "From 2.21 eV to 2.98 eV, ε₁ is negative for one polarisation and positive for another, and that is the widest of several such stretches. But to count as hyperbolic it has to be larger in size than ε₂ in both, and no such range is 0.05 eV wide. Within that stretch it comes nearest at 2.44 eV, where ε is −2.5 + 21i across c and 2.8 + 20i along c."]}, "run_times": {"this_property": ["r²SCAN single point with independent-particle optics (20 atoms, 180 k-points, 90-point k-mesh for the optics, 336 bands, k·p interpolation between the k-points): 4.9 min on 4 vCPUs (Intel Xeon)."]}}